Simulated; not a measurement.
{"formula": "Ag2GaAlTe4", "space_group": "I-4", "property": "point defect", "of": {"defect": "F on Te's site"}, "method": {"name": "r²SCAN+rVV10 supercell at one k-point, searched from several starting structures in PBEsol, corrected for its size, and set against HSE06's band edges", "program": "VASP 6.6.1, with our DFT code for the band edges and the permittivity, and pydefect 0.10.1 for the correction", "known_error": "Twenty donors' levels were 0.15 eV from measured ones on average, but the seven deeper than 0.1 eV were 0.4 off and the worst 1.4; formation energies were 0.5 eV off for Schottky and Frenkel pairs, nearly all in halides, and a like calculation of neutral oxygen vacancies was 0.8 eV off."}, "notes": ["Charges from +1 to −1 were calculated, in a supercell of 48 atoms whose images lie 11.7 Å apart. There, at one mean-value k-point, away from Γ, VASP relaxed nine defect structures with PBEsol, and then, with r²SCAN+rVV10, the best at each charge that the defect held. A relaxation stops, often at its first step in the second functional, once it is predicted to gain under 4 meV more in the first or 8 meV in the second, and that gain is counted. One that runs out of steps may have up to 50 meV left. The size correction (after Kumagai and Oba) uses a static permittivity of 10.6 to 10.8 by axis.", "F₂ is taken as no richer than at 1000 K and 1 bar, and all else is at 0 K.", "Only the nearest neighbours are listed, so longer bonds may be left out.", "The remaining notes are on the crystal's structure and ground state.", "r²SCAN+rVV10 puts Cu's and Ag's filled d levels too high, so such a compound's gap is typically 0.6 to 1.1 eV too narrow, and can close.", "With spin–orbit coupling a gap in r²SCAN+rVV10 is usually too narrow, so it needn't be nearer the real one than the gap without."], "values": {"host_band_gap_eV": 1.64, "stable_charges": [1, -1], "transition_levels": [{"charges": "+1/-1", "above_valence_band_eV": 0.68, "below_conduction_band_eV": 0.96}], "formation_energy_with_fermi_level_at_valence_band_top_eV": {"+1": 1.76, "0": 2.56, "-1": 3.12}, "formation_energy_with_fermi_level_in_mid_gap_eV": 2.3, "growth_for_these_energies": {"favours_the_defect": "most", "chemical_potentials_from_elements_at_0_K_eV": {"F": -4.93, "Te": -0.37}, "in_equilibrium_with": ["elemental Ag", "solid AlF₃ from the Materials Project", "solid GaTe from the Materials Project"]}, "capture_of_a_carrier": {"charge_before": 1, "captures": "electron", "zero_phonon_line_eV": 0.83, "relaxation_energy_eV": 0.82, "mean_phonon_energy_meV": 15, "huang_rhys_factor": 55.6, "classical_barrier_to_nonradiative_capture_eV": 0.0, "emission_peak_if_radiative_eV": null, "emission_width_at_300_K_eV": null}}, "structure": {"cell": {"a": 6.339, "c": 12.021}, "sites": [["Ag", "2a", 0, 0, 0], ["Ag", "2c", 0, 0.5, 0.25], ["Ga", "2b", 0, 0, 0.5], ["Al", "2d", 0, 0.5, 0.75], ["Te", "8g", 0.2305, 0.25, 0.6254]], "relaxed_in": "r²SCAN+rVV10", "starting_structure": "a calculated one from the Open Quantum Materials Database"}, "ground_state": {"method": "r²SCAN+rVV10", "program": "our DFT code", "energy_above_hull_meV_per_atom": 1, "magnetic_order": "none"}, "notes_on_the_results": {"notes": ["Aligned by the mean electrostatic potential, HSE06's valence-band top lies 0.29 eV below r²SCAN+rVV10's, and its conduction-band bottom 0.18 eV above r²SCAN+rVV10's, whose gap is 1.18 eV with the supercell's settings. These values leave out spin–orbit coupling, which narrows the ground state's gap by 0.17 eV. Unless it is said below, a deep level stays put while those edges move, so its depth changes by that edge's shift.", "The level (+1/−1) takes more than one electron at once (negative U), and there the charge 0 lies 0.12 eV higher.", "At a charge of +1, it has 1 Al at 1.69 Å, where Te had 1 Al at 2.62 Å, 1 Ga at 2.63 Å and 2 Ag at 2.77 Å (of which 2 Ag are now 3.93 to 4.03 Å away and 1 Ga is now 3.21 Å away), and lies 1.0 Å off the site. At a charge of −1, it has 1 Al at 1.69 Å and 1 Ga at 2.59 Å, where Te had 1 Al at 2.62 Å, 1 Ga at 2.63 Å and 2 Ag at 2.77 Å (of which 2 Ag are now 3.31 to 3.68 Å away), and lies 1.0 Å off the site, and one Ga atom has moved 1.6 Å off its site.", "At a charge of +1 the defect can capture an electron from the conduction-band bottom, which frees 0.83 eV. The atoms then move, by 10.1 amu^½ Å in mass-weighted distance, and give 0.82 eV to phonons, so the emission peaks at 0.02 eV. Of that relaxation, 0.03 eV is the correction for the cell's size, mostly for the ions' polarisation beyond it. The motion and its forces are only those within the cell. By the forces that set off that motion, the phonons' mean energy is 15 meV, and so the Huang–Rhys factor is 56. That makes the band 0.26 eV wide at half its height in the cold, and 0.49 eV at 300 K. The two states' parabolas cross 0.00 eV up, which is the classical barrier to capture without light. Any error in HSE06's gap passes into these energies. This capture is at the level (+1/0), 0.81 eV above the valence-band top and 0.83 eV below the conduction-band bottom. That isn't among the levels above, since the state at a charge of 0 misses being stable by 0.12 eV where it comes nearest. In that state, with one unpaired electron and 41% of the atoms' spin on one Ga, it has 1 Al at 1.69 Å and 1 Ga at 2.82 Å, where Te had 1 Al at 2.62 Å, 1 Ga at 2.63 Å and 2 Ag at 2.77 Å (of which 2 Ag are now 3.46 to 3.59 Å away), and lies 0.9 Å off the site. Stiff modes rule the phonons' mean energy, so the Huang–Rhys factor is a lower bound. By these energies so much of what the capture frees goes to phonons that it would hardly give light, so its peak and width are only for information. In our tests in GaN, this method's emission peaks were 0.15 to 0.9 eV too low."]}, "run_times": {"this_property": ["Our DFT code, r²SCAN single point, 2 runs (8 atoms): 11 s (36 k-points) and 14 s (144 k-points) on 4 vCPUs.", "Our DFT code, r²SCAN single point with band energies, 3 runs (8 atoms): from 9 s (75 k-points, bands at 4 k-points) to 19 s (36 k-points, bands at 62 k-points) on 4 vCPUs (AMD EPYC), summing to 39 s.", "Our DFT code, HSE06 single point with band energies (8 atoms, 75 k-points, bands at 4 k-points): 2.1 min on 16 vCPUs (AMD EPYC).", "Our DFT code, r²SCAN DFPT Γ-point phonons, permittivity and Born charges with their ground state (8 atoms, 5×5×5 k-mesh, 7×7×7 k-mesh for the density and further k-points of its own for the field's response): 86 s on 16 vCPUs (AMD EPYC).", "pydefect, finite-size charge corrections, 9 runs: 2 s each on 4 vCPUs (Intel Xeon), summing to 18 s.", "Its runs, timed or not, include those on the perfect crystal, and any on an element, but not those behind its hull of competing phases."]}}